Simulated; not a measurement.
{"formula": "HfVSi", "space_group": "Pnma", "property": "plasma frequency and Fermi velocity", "method": {"name": "r²SCAN", "program": "The DFT code and BoltzTraP2 26.3.1", "known_error": "In our tests on 28 metals, its plasma frequencies missed the measured ones by 13% in the median and were mostly too high, most of all in the magnets Fe and FeSn, at 1.7 and 2.6 times the measured."}, "notes": ["BoltzTraP2 interpolated the bands from 196 irreducible k-points. The sums over the Fermi surface are at 300 K, without spin–orbit coupling. The plasma frequency is Drude's, unscreened. All electrons are taken to have one mean free path λ, which isn't calculated. Correlations that make electrons heavier are left out."], "caution": "The crystal's structure or ground state is in some doubt; see the notes after the results.", "structure": {"cell": {"a": 6.741, "b": 3.506, "c": 8.035}, "sites": [["Hf", "4c", 0.0474, 0.25, 0.1669], ["V", "4c", 0.1234, 0.25, 0.5572], ["Si", "4c", 0.2561, 0.25, 0.8628]], "relaxed_in": "r²SCAN", "starting_structure": "a calculated one from the Alexandria database"}, "values": {"plasma_frequency_eV": 3.17, "rms_fermi_velocity_1e5_m_per_s": 3.21, "resistivity_times_mean_free_path_1e-16_ohm_m2": 16.9, "lowest_plasma_frequency_eV": 2.52, "highest_plasma_frequency_eV": 3.79, "resistivity_times_mean_free_path_along_best_axis_1e-16_ohm_m2": 11.5, "resistivity_times_mean_free_path_along_worst_axis_1e-16_ohm_m2": 27.9}, "ground_state": {"method": "r²SCAN", "program": "dft", "energy_above_hull_meV_per_atom": 22, "magnetic_order": "none"}, "notes_on_the_results": {"notes": ["The plasma frequency is 3.79 eV along b, 3.08 along c and 2.52 along a, with a root mean square of 3.17. On their own k-mesh, these sums have 0.59 states per eV and atom at the Fermi level.", "The resistivity times λ is 11.5 × 10⁻¹⁶ Ω m² along b, 18.3 along c and 27.9 along a, with a harmonic mean of 16.9.", "The remaining notes are on the crystal's structure and ground state.", "The crystal lies 22 meV per atom above another structure of this formula, one from the Materials Project in space group P4/nmm."]}, "run_times": {"this_property": ["r²SCAN single point with band energies, 3 runs (12 atoms, 240 k-points): from 11 s (bands at 75 k-points) to 28 s (bands at 320 k-points) on 16 vCPUs, summing to 53 s.", "BoltzTraP2, band interpolation and Boltzmann transport, 2 runs (12 atoms, 8 bands): 3 s (75 irreducible k-points) and 4 s (196 irreducible k-points) on 4 vCPUs (AMD EPYC).", "Together these used 15 vCPU-minutes."]}}